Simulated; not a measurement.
{"formula": "Ba2CuZn2", "space_group": "C2/m", "property": "relaxed structure and formation energy", "method": {"name": "r²SCAN", "program": "dft", "known_error": "On alloys and other crystals with few anions or none in our tests, it missed measured formation enthalpies by 0.05 eV per atom and volumes by 1.5% on average. Its competing phases and elements may have used any of our builds. Put on one zero, their energies agreed within 0.13 meV per atom in nine of ten, but about one magnetic run in fifty ended in another state."}, "notes": ["The hull is built from a list of measured and predicted phases of these elements, in the same method. Most of those were relaxed by a learned potential and then loosely by DFT, which in a few left the potential's cell as it was.", "In our tests the cohesive energies of 22 transition metals missed by 0.4 eV per atom on average, and a compound carries its elements' errors in proportion.", "The states at the Fermi level are averaged over about 0.1 eV.", "A label such as Ba1 counts that element's sites, in the structure's order.", "The formation energy is relative to bcc Ba, fcc Cu and hcp Zn.", "Our list of phases has no other structure of this formula, so none was compared."], "values": {"formation_energy_eV_per_atom": -0.116, "energy_above_hull_meV_per_atom": 51, "cohesive_energy_eV_per_atom": 2.3, "band_gap_eV": 0.0, "states_at_fermi_level_per_eV_per_atom": 0.72, "unenhanced_sommerfeld_coefficient_mJ_per_K2_per_mol_of_atoms": 1.69, "density_g_per_cm3": 5.18, "volume_Å3_per_atom": 30.05, "magnetic_order": "none", "dimensions_of_bonding": 3, "is_polar": false, "nearest_neighbours_Å": {"Cu–Zn": 2.55, "Ba–Zn": 3.32, "Ba–Cu": 3.41}, "neighbours": {"Ba1": "6 Zn at 3.32 to 3.60 Å, 2 Cu at 3.41 Å and 8 Ba at 4.02 to 4.53 Å", "Ba2": "4 Cu (2 at 3.43, 1 at 3.49 and 1 at 3.56 Å) and 7 Zn at 3.43 to 3.54 Å", "Cu": "3 Zn (2 at 2.55 and 1 at 2.59 Å) and 6 Ba at 3.41 to 3.56 Å", "Zn1": "2 Cu at 2.55 Å, 1 Zn at 2.74 Å and 6 Ba at 3.40 to 3.50 Å", "Zn2": "1 Cu at 2.59 Å, 7 Ba at 3.32 to 3.60 Å and 1 Zn at 3.47 Å"}, "lowest_mixture_of_other_formulas": [{"formula": "BaCuZn2", "space_group": "P2_1/m", "share_of_atoms": 0.48, "formation_energy_eV_per_atom": -0.194, "structure_is_from": "Alexandria"}, {"formula": "Ba2Zn", "space_group": "I4/mmm", "share_of_atoms": 0.36, "formation_energy_eV_per_atom": -0.149, "structure_is_from": "the Materials Project"}, {"formula": "BaCu2Zn", "space_group": "R-3m", "share_of_atoms": 0.16, "formation_energy_eV_per_atom": -0.129, "structure_is_from": "Alexandria"}], "energy_above_that_mixture_meV_per_atom": 51}, "structure": {"cell": {"a": 12.077, "b": 4.429, "c": 12.216, "beta": 113.12}, "sites": [["Ba", "4i", 0.0909, 0, 0.393], ["Ba", "4i", 0.3015, 0, 0.8614], ["Cu", "4i", 0.4278, 0, 0.1782], ["Zn", "4i", 0.04, 0, 0.9093], ["Zn", "4i", 0.3766, 0, 0.3653]], "relaxed_in": "r²SCAN", "before_relaxation": {"source": "a guess, made by putting other elements into a known structure and scaling its cell", "space_group": "C2/m", "cell": {"a": 12.14, "b": 4.636, "c": 12.132, "beta": 115.92}, "sites": [["Ba", "4i", 0.0961, 0, 0.3916], ["Ba", "4i", 0.2986, 0, 0.8571], ["Cu", "4i", 0.4271, 0, 0.1787], ["Zn", "4i", 0.0418, 0, 0.9123], ["Zn", "4i", 0.3866, 0, 0.3793]]}}, "notes_on_the_results": {"notes": ["DFT reaches this structure both by itself and after a learned potential has taken the relaxation's first steps. No distortion of lower symmetry was looked for, except any that an order of spins or orbitals brings, so the crystal may be unstable against one.", "No lower state came from starting with parallel or opposed spins. The first, coarse run had moments, which died in the relaxation."]}, "run_times": {"relaxation_and_ground_state": ["The learned potential PET-MAD, first guess at the structure, which DFT may not use (10 atoms): 15 s on 4 vCPUs (AMD EPYC).", "r²SCAN single point, 5 runs (10 atoms): from 17 s (128 k-points, light settings) to 63 s (40 k-points, spin-polarised) on 4 vCPUs (AMD EPYC), summing to 2.7 min.", "r²SCAN single point, 9 runs: from 11 s (10 atoms, 288 k-points) to 40 s (20 atoms, 64 k-points, spin-polarised, light settings) on 16 vCPUs, summing to 2.8 min.", "r²SCAN relaxation, 2 runs (10 atoms): 11 s (64 k-points, 6 steps) and 42 s (144 k-points, spin-polarised, 7 steps) on 16 vCPUs (AMD EPYC).", "r²SCAN single point with band energies (10 atoms, 180 k-points, bands at 236 k-points): 26 s on 16 vCPUs (AMD EPYC).", "Together these used 78 vCPU-minutes."]}}